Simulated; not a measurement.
{"formula": "TaW2Mo", "space_group": "Pmmm", "property": "optical response and colour of a metal", "method": {"name": "r²SCAN", "program": "dft", "known_error": "In our tests on 21 metals, its reflectance near 633 nm missed the measured one by 4 percentage points in the median, but by 19 to 28 in copper, TiN and AuAl₂, and in an earlier test by 38 in VN."}, "notes": ["The spectrum is that of independent particles, without local fields or spin–orbit coupling. The free electrons' damping isn't calculated, but taken as 0.1 eV. The transitions between bands are smeared by 0.1 eV, and their lifetimes, which would smooth peaks and dips, are left out.", "A reflectance is a flat surface's at normal incidence, and the colour is that of its mirror reflection in daylight. They and ε are means over polarisations. The film is free-standing and has that mean ε, and the sunlight is AM1.5G. The sphere is far smaller than the wavelength, and a value for a range is a mean over photon energy.", "The lowest plasmon is taken as the first energy at which ε₁ rises through zero with an ε₂ under 2, or under 5 if that zero is sharp. The strongest peak of energy loss can lie far higher. Over 8 eV ε₁ often grazes zero, so the plasmon can be many eV wide, and another zero could have counted. Its energy hasn't been tested against measurement."], "values": {"unscreened_plasma_energy_of_free_electrons_eV": 6.97, "least_unscreened_plasma_energy_over_polarisations_eV": 6.75, "polarisation_of_plasmon_and_onset": "none, as they are those of the mean ε", "lowest_plasmon_eV": 15.38, "interband_onset_eV": null, "reflectance_percent": {"450 nm": 53, "550 nm": 53, "633 nm": 58, "650 nm": 59}, "permittivity_at_633_nm": {"ε1": -2.2, "ε2": 23}, "interband_ε2": {"0.5 eV": 36, "0.75 eV": 30, "1 eV": 31, "1.25 eV": 33, "1.5 eV": 32, "2 eV": 22, "3 eV": 22, "5 eV": 21}, "plasmonic_quality_−ε1/ε2_at_633_nm": 0.1, "colour_CIELAB": {"L*": 79, "a*": 2, "b*": 1, "C*": 2}, "sunlight_absorbed_by_an_opaque_piece_percent": 36, "daylight_through_a_10_nm_film_percent": 20, "width_of_hyperbolic_range_eV": 0.0, "absorption_of_a_small_sphere_in_water_um2_per_um3": {"400 to 700 nm": 11, "700 to 1350 nm": 4.2}, "mean_interband_ε2_from_800_to_2500_nm": 32}, "structure": {"cell": {"a": 3.192, "b": 4.497, "c": 4.529}, "sites": [["Ta", "1a", 0, 0, 0], ["W", "1d", 0.5, 0, 0.5], ["W", "1g", 0, 0.5, 0.5], ["Mo", "1f", 0.5, 0.5, 0]], "relaxed_in": "r²SCAN", "starting_structure": "a calculated one from the Alexandria database"}, "ground_state": {"method": "r²SCAN", "program": "dft", "energy_above_hull_meV_per_atom": 13, "magnetic_order": "none"}, "notes_on_the_results": {"notes": ["The free electrons' plasma energy is 6.97 eV (7.0 along a, 6.7 along b and 7.2 along c). The mean ε₁ first rises through zero at 2.11 eV, but with an ε₂ of 22 that is too damped to count as a plasmon. The lowest zero that is sharp, or has little loss, is the plasmon at 15.38 eV.", "Up to 8 eV, the mean ε₂ of the transitions between bands has a local peak of 21 at 5.1 eV. It is already over 1 at 0.3 eV, the lowest energy that is looked at, so no onset is given. A clear window, in which it stays under 1 just above the plasmon, is looked for only where the plasmon lies under 5 eV.", "The absorption of a small sphere of it in water has no strong, clear peak between 0.5 and 5 eV, but rises to 25 μm² per μm³ by 5 eV. The sphere's plasmon needs ε₁ near −3.5 and a small ε₂.", "From 3.39 eV to 3.60 eV, ε₁ is negative for one polarisation and positive for another, and that is the widest of several such stretches. But to count as hyperbolic it has to be larger in size than ε₂ in both, and no such range is 0.05 eV wide. Within that stretch it comes nearest at 3.47 eV, where ε is −0.65 + 17i along a, 0.57 + 17i along b and −0.50 + 18i along c.", "The remaining notes are on the crystal's structure and ground state.", "Another structure of this formula, one from Alexandria in space group Immm, lies 7 meV per atom below the crystal."]}, "run_times": {"this_property": ["r²SCAN single point with independent-particle optics (4 atoms, 882 k-points, 441-point k-mesh for the optics, 69 bands, k·p interpolation between the k-points): 75 s on 4 vCPUs (Intel Xeon)."]}}